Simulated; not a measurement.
{"formula": "RaGa2GeSe6", "space_group": "P1", "property": "relaxed structure and formation energy", "method": {"name": "r²SCAN+rVV10", "program": "dft", "known_error": "On compounds with a large volume per atom in our tests, it missed measured formation enthalpies by 0.06 eV per atom and volumes by 1.7% on average."}, "notes": ["A learned potential took the relaxation's first steps, and DFT finished it. No distortion of lower symmetry was looked for, except any that an order of spins or orbitals brings, so the crystal may be unstable against one.", "The values with spin–orbit coupling rest on a further run, with no atom moved. All the others leave it out.", "The hull is built from a list of measured and predicted phases of these elements, in the same method. Most of those were relaxed by a learned potential and then loosely by DFT, which in a few left the potential's cell as it was.", "A label such as Ga1 counts that element's sites, in the structure's order.", "The formation energy is relative to bcc Ra, α-Ga, diamond Ge and trigonal Se.", "Our list of phases has no other structure of this formula, so none was compared.", "Nearly all the compounds of Ra from which the hull is built are copies of like elements' compounds, so a missing competing phase is likelier than usual.", "Radium has no stable isotope, so this crystal is radioactive.", "The gap in r²SCAN+rVV10 is typically 20 to 30% too narrow, by our tests.", "With spin–orbit coupling a gap in r²SCAN+rVV10 is usually too narrow, so it needn't be nearer the real one than the gap without."], "structure": {"cell": {"a": 6.536, "b": 6.582, "c": 6.645, "alpha": 99.63, "beta": 101.72, "gamma": 99.45}, "sites": [["Ra", "1a", 0, 0, 0], ["Ga", "1a", 0.5408, 0.3883, 0.8224], ["Ga", "1a", 0.804, 0.529, 0.4076], ["Ge", "1a", 0.3881, 0.8125, 0.5485], ["Se", "1a", 0.1244, 0.5815, 0.272], ["Se", "1a", 0.2521, 0.126, 0.5783], ["Se", "1a", 0.4408, 0.7276, 0.8834], ["Se", "1a", 0.5733, 0.2537, 0.138], ["Se", "1a", 0.718, 0.8739, 0.4548], ["Se", "1a", 0.8825, 0.4423, 0.7454]], "relaxed_in": "r²SCAN+rVV10", "before_relaxation": {"source": "a guess, made by putting other elements into another crystal's structure, with its cell estimated from like compounds, by learned potentials and a fit to DFT's volumes", "space_group": "P1", "cell": {"a": 6.632, "b": 6.662, "c": 6.711, "alpha": 99.98, "beta": 101.06, "gamma": 99.55}, "sites": [["Ra", "1a", 0, 0, 0], ["Ga", "1a", 0.5563, 0.3956, 0.8246], ["Ga", "1a", 0.8208, 0.5383, 0.4086], ["Ge", "1a", 0.4029, 0.8201, 0.55], ["Se", "1a", 0.1417, 0.5893, 0.2776], ["Se", "1a", 0.2732, 0.1333, 0.5843], ["Se", "1a", 0.4487, 0.7292, 0.8791], ["Se", "1a", 0.5901, 0.2675, 0.1404], ["Se", "1a", 0.7312, 0.8792, 0.456], ["Se", "1a", 0.893, 0.4498, 0.743]]}}, "values": {"formation_energy_eV_per_atom": -0.989, "energy_above_hull_meV_per_atom": 0, "cohesive_energy_eV_per_atom": 3.79, "band_gap_eV": 2.29, "gap_is_direct": false, "least_direct_gap_eV": 2.32, "density_g_per_cm3": 5.61, "volume_Å3_per_atom": 27.01, "magnetic_order": "none", "formation_energy_with_spin_orbit_eV_per_atom": -0.987, "band_gap_with_spin_orbit_eV": 2.18, "least_direct_gap_with_spin_orbit_eV": 2.23, "dimensions_of_bonding": 3, "is_polar": true, "nearest_neighbours_Å": {"Ge–Se": 2.35, "Ga–Se": 2.37, "Ra–Se": 3.6}, "neighbours": {"Ra": "12 Se at 3.60 to 3.98 Å [RaSe₁₂ cuboctahedron]", "Ga1 and Ga2": "4 Se at 2.37 to 2.44 Å [GaSe₄ tetrahedron, angles 101 to 119°]", "Ge": "4 Se (1 at 2.35, 2 at 2.36 and 1 at 2.37 Å) [GeSe₄ tetrahedron, angles 102 to 118°]", "Se1, Se2, Se3 and Se5": "1 Ge at 2.35 to 2.37 Å, 1 Ga at 2.41 to 2.44 Å (Ge–Se–Ga 103 to 105°) and 2 Ra at 3.60 to 3.98 Å", "Se4 and Se6": "2 Ga at 2.37 to 2.39 Å (102 to 106° apart) and 2 Ra at 3.66 to 3.71 Å"}, "shortest_distances_of_other_pairs_Å": {"Ga–Ga": 3.7, "Ga–Ge": 3.72}, "lowest_mixture_of_other_formulas": [{"formula": "RaGa2Se4", "space_group": "Cccm", "share_of_atoms": 0.7, "formation_energy_eV_per_atom": -1.246, "structure_is_by_analogy": true}, {"formula": "GeSe2", "space_group": "I-42d", "share_of_atoms": 0.3, "formation_energy_eV_per_atom": -0.301, "structure_is_from": "the Materials Project"}], "energy_above_that_mixture_meV_per_atom": -27}, "notes_on_the_results": {"notes": ["Through its 12 Se, Ra shares edges with 6 Ra, 6 Ga and 3 Ge, and corners with 4 Ga and 2 Ge. Through its 4 Se, each Ga shares edges with 3 Ra, and corners with 2 Ra, 2 Ga (Ga–Se–Ga 102 to 106°) and 2 Ge. Through its 4 Se, Ge shares edges with 3 Ra, and corners with 2 Ra and 4 Ga.", "The relaxed crystal is itself among the listed phases, one built by analogy with a form of BaGa₂GeSe₆.", "No moments survive from a start with parallel spins.", "The band gap is indirect, from Γ to a point near k = (0.42, 0.39, −0.55). The least direct gap lies at Γ. Here k is in the reciprocal axes of the conventional cell."]}, "run_times": {"relaxation_and_ground_state": ["The learned potential PET-MAD, first guess at the structure, which DFT may not use (10 atoms): 9 s on 4 vCPUs (AMD EPYC).", "r²SCAN+rVV10 single point, 2 runs (10 atoms): 44 s (168 k-points) and 58 s (36 k-points, spin-polarised) on 16 vCPUs (Intel Xeon).", "r²SCAN+rVV10 single point (10 atoms, 3×3×3 k-mesh): 73 s on 4 vCPUs (Intel Xeon).", "r²SCAN+rVV10 relaxation (10 atoms, 36 k-points, 8 steps): 2.2 min on 16 vCPUs (Intel Xeon).", "r²SCAN+rVV10 single point with band energies, 3 runs (10 atoms, 48 k-points): from 30 s (bands at 30 k-points) to 57 s (bands at 155 k-points) on 16 vCPUs (Intel Xeon), summing to 2.1 min.", "r²SCAN+rVV10+SOC single point with band energies, 2 runs (10 atoms, 3×3×3 k-mesh): 89 s (bands at 13 k-points) and 18 min (with a search for the band edges over many further k-points) on 16 vCPUs (Intel Xeon).", "Together these used 6.9 vCPU-hours."]}}